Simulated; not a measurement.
{"formula": "Sc2TlP", "space_group": "R-3m", "property": "Bader charges", "method": {"name": "r²SCAN, with Bader's analysis of the density", "program": "our DFT code", "known_error": "In our tests on over 100 crystals, our DFT code's and VASP's mean charges of an element differed by 0.01 e in the median, and by about 0.3 e at most, in perchlorates, where our DFT code's match a calculation with all the electrons."}, "notes": ["A Bader charge is not an oxidation state: in a salt it's usually smaller, and in an alloy it also counts how the atoms share the space.", "Our own script averages the atoms' charges, and gives any maximum of the density on a bond between two like atoms of a non-metal or metalloid to those atoms.", "Electrons between the atoms, as in an electride, count as an atom's unless the density has a maximum there.", "The values leave out spin–orbit coupling."], "values": {"mean_charges_e": {"Sc": 1.58, "Tl": -1.23, "P": -1.93}, "mean_basin_volumes_Å3": {"Sc": 12.0, "Tl": 36.7, "P": 27.4}}, "structure": {"cell": {"a": 3.669, "c": 22.663}, "sites": [["Sc", "6c", 0, 0, 0.232], ["Tl", "3a", 0, 0, 0], ["P", "3b", 0, 0, 0.5]], "relaxed_in": "r²SCAN", "starting_structure": "a calculated one from the Alexandria database"}, "ground_state": {"method": "r²SCAN", "program": "our DFT code", "energy_above_hull_meV_per_atom": 0, "magnetic_order": "none"}, "run_times": {"this_property": ["Our DFT code, r²SCAN single point with Bader charges (4 atoms, 2,700 k-points): 30 s on 4 vCPUs (Intel Xeon)."]}}